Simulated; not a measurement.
{"formula": "Na2MgZr2Se6", "space_group": "C2/m", "property": "spin–orbit splittings at the band edges", "method": {"name": "r²SCAN with spin–orbit coupling", "program": "dft", "known_error": "In our tests on 11 semiconductors with no atom heavier than tellurium, r²SCAN's split-off energies were typically 5% under the measured ones (in Carrier and Wei, arXiv:cond-mat/0403409), while its gaps are usually too narrow, and its spin splittings have had only one test against measurement (Sakano et al., arXiv:1205.3005)."}, "notes": ["The bands, and so the gap, were made self-consistent with spin–orbit coupling, with no atom moved.", "The crystal has an inversion, which with time reversal keeps every level twofold, so no band's spins are split.", "Coordinates of k are in the reciprocal axes of the conventional cell.", "The remaining notes are on the crystal's structure and ground state.", "The gap in r²SCAN+rVV10 is typically 20 to 30% too narrow, by our tests."], "caution": "Some of these results are doubtful; see the notes after them.", "structure": {"cell": {"a": 6.685, "b": 11.645, "c": 7.262, "beta": 107.81}, "sites": [["Na", "4g", 0, 0.1649, 0], ["Mg", "2c", 0, 0, 0.5], ["Zr", "4h", 0, 0.3332, 0.5], ["Se", "4i", 0.2658, 0, 0.2785], ["Se", "8j", 0.2432, 0.1691, 0.722]], "relaxed_in": "r²SCAN+rVV10", "starting_structure": "a calculated one from the Alexandria database"}, "values": {"r²SCAN_gap_without_the_coupling_eV": 1.31, "r²SCAN_gap_with_the_coupling_eV": 1.17, "valence_top_at": "Γ", "conduction_bottom_at": "zone-boundary point k = (0, 1, 0)", "valence_spin_splitting_meV": 0, "valence_spin_splitting_coefficient_α_eV_Å": 0, "conduction_spin_splitting_meV": 0, "conduction_spin_splitting_coefficient_α_eV_Å": 0}, "ground_state": {"method": "r²SCAN+rVV10", "program": "dft", "energy_above_hull_meV_per_atom": 3, "magnetic_order": "none"}, "notes_on_the_results": {"notes": ["Without the coupling, the valence edge at Γ has three levels within 485 meV. With it, the second pair of levels there lies 205 meV lower than the first, and the third 727 meV lower. The closest fit to one threefold level has a split-off energy of 434 meV. That doesn't count as a value, since levels so far apart may be unrelated, and fit by chance.", "Without the coupling, the conduction edge isn't a threefold level that lies clear of the other bands, so it gets no split-off energy."]}, "run_times": {"this_property": ["r²SCAN single point, 2 runs (11 atoms): 8 s (36 k-points) and 24 s (180 k-points) on 4 vCPUs (Intel Xeon).", "r²SCAN single point with band energies, 2 runs (11 atoms, 36 k-points): 17 s (bands at 10 k-points) and 23 s (bands at 64 k-points) on 4 vCPUs (Intel Xeon).", "r²SCAN+SOC single point with band energies (11 atoms, 36 k-points, with a search for the band edges over many further k-points): 10 s on 16 vCPUs (AMD EPYC).", "Together these used 7.5 vCPU-minutes."]}}